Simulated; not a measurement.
{"formula": "In3Sb2", "space_group": "P-3m1", "property": "relaxed structure and formation energy", "method": {"name": "r²SCAN+rVV10", "program": "dft"}, "notes": ["A learned potential took the relaxation's first steps, and DFT finished it. No distortion of lower symmetry was looked for, except any that an order of spins or orbitals brings, so the crystal may be unstable against one.", "The values with spin–orbit coupling rest on a further run, with no atom moved. All the others leave it out.", "The hull is built from a list of measured and predicted phases of these elements, in the same method. Most of those were relaxed by a learned potential and then loosely by DFT, which in a few left the potential's cell as it was.", "The states at the Fermi level are averaged over about 0.1 eV.", "A label such as In1 counts that element's sites, in the structure's order.", "The formation energy is relative to fcc In and rhombohedral Sb.", "Our list of phases has no other structure of this formula, so none was compared."], "values": {"formation_energy_eV_per_atom": -0.03, "energy_above_hull_meV_per_atom": 131, "cohesive_energy_eV_per_atom": 2.74, "band_gap_eV": 0.0, "states_at_fermi_level_per_eV_per_atom": 0.33, "unenhanced_sommerfeld_coefficient_mJ_per_K2_per_mol_of_atoms": 0.79, "density_g_per_cm3": 6.44, "volume_Å3_per_atom": 30.33, "magnetic_order": "none", "formation_energy_with_spin_orbit_eV_per_atom": -0.028, "band_gap_with_spin_orbit_eV": 0.0, "states_at_fermi_level_with_spin_orbit_per_eV_per_atom": 0.34, "dimensions_of_bonding": 3, "is_polar": false, "nearest_neighbours_Å": {"In–Sb": 2.98}, "neighbours": {"In1": "6 Sb at 3.28 Å [octahedron, angles 83 to 97°]", "In2": "4 Sb (3 at 2.98 and 1 at 3.04 Å) and 3 In at 3.53 Å", "Sb": "7 In (3 at 2.98, 1 at 3.04 and 3 at 3.28 Å)"}, "lowest_mixture_of_other_formulas": [{"formula": "InSb", "space_group": "F-43m", "share_of_atoms": 0.8, "formation_energy_eV_per_atom": -0.201, "structure_is_from": "the Materials Project"}, {"formula": "In", "share_of_atoms": 0.2}], "energy_above_that_mixture_meV_per_atom": 131}, "structure": {"cell": {"a": 4.905, "c": 7.28}, "sites": [["In", "1a", 0, 0, 0], ["In", "2d", "1/3", "2/3", 0.3551], ["Sb", "2d", "1/3", "2/3", 0.772]], "relaxed_in": "r²SCAN+rVV10", "before_relaxation": {"source": "a calculated one from the Alexandria database", "space_group": "P-3m1", "cell": {"a": 4.941, "c": 7.447}, "sites": [["In", "1a", 0, 0, 0], ["In", "2d", "1/3", "2/3", 0.3585], ["Sb", "2d", "1/3", "2/3", 0.7773]]}}, "notes_on_the_results": {"notes": ["No moments survive from a start with parallel spins."], "on_the_method": {"known_error": "On compounds with a large volume per atom in our tests, it missed measured formation enthalpies by 0.06 eV per atom and volumes by 1.7% on average. Its competing phases and elements may have used any of our builds. Put on one zero, their energies agreed within 0.13 meV per atom in nine of ten, but about one magnetic run in fifty ended in another state."}}, "run_times": {"relaxation_and_ground_state": ["The learned potential PET-MAD, first guess at the structure, which DFT may not use (5 atoms): 13 s on 4 vCPUs (AMD EPYC).", "r²SCAN+rVV10 single point, 3 runs (5 atoms): from 7 s (245 k-points, light settings) to 9 s (75 k-points, spin-polarised) on 4 vCPUs (AMD EPYC), summing to 24 s.", "r²SCAN+rVV10 relaxation (5 atoms, 288 k-points, 6 steps): 14 s on 4 vCPUs (AMD EPYC).", "r²SCAN+rVV10 relaxation (5 atoms, 700 k-points, 6 steps): 14 s on 16 vCPUs (AMD EPYC).", "r²SCAN+rVV10 single point with band energies (5 atoms, 384 k-points, bands at 190 k-points): 5 s on 16 vCPUs (AMD EPYC).", "r²SCAN+rVV10 single point with density of states (5 atoms, 144 k-points, 1,152-point k-mesh for the density of states): 13 s on 4 vCPUs (AMD EPYC).", "r²SCAN+rVV10+SOC single point with density of states (5 atoms, 144 k-points, 1,152-point k-mesh for the density of states): 11 s on 16 vCPUs (AMD EPYC).", "Together these used 12 vCPU-minutes."]}}